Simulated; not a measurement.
{"formula": "BaAgTeF", "space_group": "P4/nmm", "property": "band gap", "method": {"name": "HSE06, without phonons or spin–orbit coupling, but for the values that name the coupling", "program": "dft", "known_error": "In our tests on 80 compounds of Cu or Ag, HSE06 missed the measured gap by 0.35 eV on average, and was usually too narrow."}, "notes": ["The change that spin–orbit coupling makes to the gap is from HSE06 made self-consistent with it."], "structure": {"origin_choice": 2, "cell": {"a": 4.529, "c": 9.545}, "sites": [["Ag", "2a", 0.75, 0.25, 0], ["Ba", "2c", 0.25, 0.25, 0.3538], ["Te", "2c", 0.25, 0.25, 0.8129], ["F", "2b", 0.75, 0.25, 0.5]], "relaxed_in": "r²SCAN+rVV10", "starting_structure": "a calculated one from the Materials Project"}, "values": {"band_gap_eV": 2.52, "gap_type": "direct", "valence_top_at": "Γ", "conduction_bottom_at": "Γ", "least_direct_gap_eV": 2.52, "band_gap_with_spin_orbit_eV": 2.27, "least_direct_gap_with_spin_orbit_eV": 2.27}, "ground_state": {"method": "r²SCAN+rVV10", "program": "dft", "energy_above_hull_meV_per_atom": 0, "band_gap_eV": 2.09, "band_gap_with_spin_orbit_eV": 1.89, "magnetic_order": "none"}, "run_times": {"this_property": ["HSE06 single point with band energies (8 atoms, 75 k-points, bands at 2 k-points): 53 s on 16 vCPUs (Intel Xeon).", "HSE06 single point (8 atoms, 18 k-points): 8 s on 16 vCPUs (AMD EPYC).", "HSE06+SOC single point (8 atoms, 18 k-points): 81 s on 16 vCPUs (Intel Xeon).", "Together these used 38 vCPU-minutes."]}}